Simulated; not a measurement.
{"formula": "Zn3Ni4Sb2O12", "space_group": "C2/c", "property": "orbital make-up of the electronic states", "method": {"name": "r²SCAN+U (U = 2.4 eV on Ni), with Löwdin's projections of the states", "program": "our DFT code", "known_error": "In our tests on eleven compounds of Cr to Ni, VASP's U, which acts on other orbitals than our DFT code's, gave the d states 1 to 9 points more of the valence edge, in one made the lowest empty state another band's, and moved the d states' centre up by up to 0.4 eV and the anion's p down by up to 0.6 in the five where those were compared, while another choice of orbitals often changes a share by 10 to 60% of itself."}, "notes": ["Our DFT code projects the states on free atoms' orbitals, made orthogonal by Löwdin's method, and our own script averages over energy, so counts and shares are approximate.", "A shell's centre is the mean energy of the middle 80% of its filled states, over all its element's atoms, and its marks are the means around their 10% and 90% points. Its count includes its share of the bonds, so a formally empty shell has one too.", "What a shell has below the lowest energy that is counted, as in the 2s bands of N, O and F, is left out, so its count can be short.", "In our tests against measurement (in arXiv:1505.05245 and arXiv:2007.11150), r²SCAN put the d states of Zn and Cd 1.6 to 3.2 eV too high.", "Energies are from the valence-band top, and states are counted down to −12 eV, or −17 for Zn 3d and Sb 5s. A shell may have gaps between its marks, so its centre is a mean and needn't be a level. Weight in a distant band can pull a mark far out, and the centre too.", "The U lowers the filled states of the shell that it acts on and raises the empty ones, so these figures depend on its size.", "The shares of the highest filled and the lowest empty state are means over any states that are degenerate with them. Those within 0.3 eV can differ, since a flatter band nearby can outweigh that state.", "These states are calculated without spin–orbit coupling, which would split Sb 5p.", "The remaining notes are on the crystal's structure and ground state.", "In our tests on oxides of divalent Mn or Ni, the gap in r²SCAN with a U was mostly too narrow, by up to 1.8 eV.", "r²SCAN+U can choose the wrong magnetic order, or give one to a crystal that really has none."], "caution": "Some of these results are doubtful; see the notes after them.", "structure": {"cell": {"a": 8.542, "b": 8.547, "c": 13.334, "beta": 107.25}, "sites": [["Zn", "4e", 0, 0.8615, 0.25], ["Zn", "8f", 0.1568, 0.3587, 0.5759], ["Ni", "4a", 0, 0, 0], ["Ni", "4c", 0.25, 0.25, 0], ["Ni", "8f", 0.08, 0.2428, 0.1631], ["Sb", "8f", 0.1734, 0.4946, 0.3368], ["O", "8f", 0.0175, 0.2342, 0.0072], ["O", "8f", 0.0737, 0.4929, 0.1752], ["O", "8f", 0.0981, 0.0011, 0.1672], ["O", "8f", 0.1575, 0.2643, 0.328], ["O", "8f", 0.1762, 0.2743, 0.8362], ["O", "8f", 0.2471, 0.4975, 0.9909]], "relaxed_in": "r²SCAN+U (U = 2.4 eV on Ni)", "starting_structure": "a calculated one from the Materials Project"}, "values": {"filled_shells": {"Zn 3d": {"electrons_per_atom": 9.9, "centre_eV": -5.52, "lower_mark_eV": -6.6, "upper_mark_eV": -3.5}, "Ni 3d": {"electrons_per_atom": 8.2, "centre_eV": -3.07, "lower_mark_eV": -5.8, "upper_mark_eV": -1.3}, "Sb 5s": {"electrons_per_atom": 0.7, "centre_eV": -9.57, "lower_mark_eV": -10.1, "upper_mark_eV": -6.5}, "Sb 5p": {"electrons_per_atom": 1.1, "centre_eV": -6.41, "lower_mark_eV": -7.6, "upper_mark_eV": -3.8}, "O 2p": {"electrons_per_atom": 5.2, "centre_eV": -4.1, "lower_mark_eV": -7.1, "upper_mark_eV": -1.4}}, "shares_within_0.3_eV_of_the_valence_band_top_percent": {"O 2p": 69, "Ni 3d": 26, "Zn 3d": 2, "the rest": 3}, "shares_within_0.3_eV_of_the_conduction_band_bottom_percent": {"Sb 5s": 19, "O 2p": 19, "Ni 3d": 1, "the rest": 60}, "shares_of_the_highest_filled_state_percent": {"O 2p": 71, "Ni 3d": 25, "Zn 3d": 1, "the rest": 3}, "shares_of_the_lowest_empty_state_percent": {"Sb 5s": 19, "O 2p": 15, "Ni 3d": 2, "the rest": 65}}, "ground_state": {"method": "r²SCAN+U", "program": "our DFT code", "energy_above_hull_meV_per_atom": 0, "magnetic_order": "antiferromagnetic"}, "notes_on_the_results": {"notes": ["The rest of the states lies in shells that aren't named, such as most elements' outer s, or in no orbital, as between the atoms. At the conduction-band bottom it is so large that the named shells are a poor description. Most metals' empty p shells aren't projected on, so their neighbours' counts and shares take in part of that weight."]}, "run_times": {"this_property": ["Our DFT code, r²SCAN+U single point with density of states (42 atoms, 75 k-points, 500-point k-mesh for the density of states, spin-polarised): 5.7 min on 16 vCPUs (AMD EPYC)."]}}